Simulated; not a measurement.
{"formula": "EuAu2Al2", "space_group": "P4/nmm", "property": "electric field gradients and quadrupole couplings", "method": {"name": "r²SCAN", "program": "dft", "known_error": "These runs use the DFT code's usual PAW data, as the ground state did."}, "notes": ["The gradients are for atoms at rest. Vzz is the tensor's principal value of largest size. A coupling is the size of eQVzz/h, for the isotope's tabulated quadrupole moment Q (Stone, IAEA, INDC(NDS)-0833, 2021). A site's number counts its element's sites in the structure's order.", "Spin–orbit coupling is left out, which can move the gradients at and beside Eu and Au. In our tests it moved some heavy elements' by next to nothing, and Bi's in Bi₂Se₃ by over half.", "We haven't compared a gradient at Eu with measurement, so the known error doesn't cover it.", "The gradients are those of the magnetic state, whose order, uneven filling of the orbitals or slight distortion can give a site a gradient or an asymmetry that the structure's symmetry forbids. Where it makes a site's atoms differ, the largest is given. An NQR line leaves out the hyperfine field of that order, which would split it.", "The remaining notes are on the crystal's structure and ground state.", "r²SCAN puts Eu's filled 4f levels too high, which narrows the gap of a compound of divalent Eu or closes it, and its volume can be 5% too small.", "r²SCAN can choose the wrong magnetic order in a metal."], "caution": "Some of these results are doubtful; see the notes after them.", "structure": {"origin_choice": 2, "cell": {"a": 4.432, "c": 10.466}, "sites": [["Eu", "2c", 0.25, 0.25, 0.2488], ["Au", "2a", 0.75, 0.25, 0], ["Au", "2c", 0.25, 0.25, 0.6304], ["Al", "2b", 0.75, 0.25, 0.5], ["Al", "2c", 0.25, 0.25, 0.8721]], "relaxed_in": "r²SCAN", "starting_structure": "a calculated one from the Materials Project"}, "values": {"sites": {"Eu": {"Vzz_1e21_V_per_m2": 5.5, "asymmetry": 0.01, "isotope": "151Eu", "quadrupole_coupling_size_MHz": 120, "highest_NQR_line_MHz": 36.1}, "Au1": {"Vzz_1e21_V_per_m2": -3.04, "asymmetry": 0.03, "Vzz_axis": "along c", "isotope": "197Au", "quadrupole_coupling_size_MHz": 40.2, "highest_NQR_line_MHz": 20.1}, "Au2": {"Vzz_1e21_V_per_m2": 3.38, "asymmetry": 0.26, "Vzz_axis": "along c (towards a neighbouring Al)", "isotope": "197Au", "quadrupole_coupling_size_MHz": 44.7, "highest_NQR_line_MHz": 22.6}, "Al1": {"Vzz_1e21_V_per_m2": -0.51, "asymmetry": 0.02, "isotope": "27Al", "quadrupole_coupling_size_MHz": 1.8, "highest_NQR_line_MHz": 0.54}, "Al2": {"Vzz_1e21_V_per_m2": -0.29, "asymmetry": 0.06, "isotope": "27Al", "quadrupole_coupling_size_MHz": 1.04, "highest_NQR_line_MHz": 0.312}}}, "ground_state": {"method": "r²SCAN", "program": "dft", "energy_above_hull_meV_per_atom": 0, "magnetic_order": "antiferromagnetic"}, "notes_on_the_results": {"notes": ["At Au1, a coarser mesh of k-points changes the gradient by 6%.", "At Au2, a coarser mesh of k-points changes the gradient by 6%.", "By Löwdin's projections in the DFT code, Au1's d orbitals hold 9.59 electrons, and dxy + dx²−y² − (dxz + dyz)/2 − dz² is +0.01, with z along the axis of Vzz; Au2's d orbitals hold 9.54 electrons, and dxy + dx²−y² − (dxz + dyz)/2 − dz² is 0.00, with z along the axis of Vzz. These counts move charge from anions to cations, so they compare only between sites with like neighbours, and to about 0.03 electron. A positive imbalance makes Vzz more positive, but uneven p orbitals, which aren't counted, often outweigh it.", "The gradient at Au1 and Au2 is less sure than the known error says. Those of linear gold(I) were 11 to 38% too small, and those of square-planar gold(III) up to 1.9 mm/s off, most of all where the measured one is near zero.", "At Eu, Al1 and Al2, a coarser mesh of k-points may change the gradient by up to a quarter, or by 0.04 × 10²¹ V/m² where it is small.", "The remaining notes are on the crystal's structure and ground state.", "Spin–orbit coupling takes the ground state's density of states at the Fermi level from 0.64 to 0.86 per eV per atom. So large a change may come from a sharp peak, and is then unreliable."]}, "run_times": {"this_property": ["r²SCAN single point with electric field gradients (20 atoms, 486 k-points, spin-polarised): 88 s on 16 vCPUs (Intel Xeon).", "r²SCAN single point with electric field gradients on a coarser k-mesh as a check (20 atoms, 216 k-points, spin-polarised): 4.1 min on 4 vCPUs (Intel Xeon).", "r²SCAN single point (20 atoms, 216 k-points, spin-polarised): 54 s on 16 vCPUs (AMD EPYC).", "Together these used 54 vCPU-minutes."]}}